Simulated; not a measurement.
{"series": "Exchange of hydroxide, oxide or water for C₃H₄O₄, to give Ti(IV) with 1 × malonate, at a net charge of q", "what_changes": "the net charge q, by protons", "about": "These values are gathered from the members' own records, and the series may have further members that aren't given here. A pair of members is compared in the methods that have both. The methods disagree on it if two put it in opposite orders, each by more than any stated margin, and it's otherwise too close to tell if one is within that margin. Signs are counted likewise. A percentage is null where the mean size is within the margin. Agreement between methods doesn't show that they're right.", "quantities": [{"quantity": "log₁₀ K of exchange, with 12 outer waters", "methods_and_checks": ["Single points in def2-TZVPD and SMD water, with any CCSD(T) in a local approximation (DLPNO) and near its basis limit, on B3LYP-D4's structures and vibrations of the lowest forms that a learned potential proposed, at 25 °C. Any CCSD(T) has ωB97M-V's outer waters. All methods share their arrangements, which scatter by about 6 kJ/mol a solute, so small differences between members may be chance. We found too few measured constants of this sort to check it. As a rough guide, this is the check of our binding constants. Against 553 binding constants that were measured, or follow from measured constants, ωB97M-V's values with 12 outer waters were 2.5 powers of ten off on average (50% of their mean size), with a mean error of +1.8.", "The local approximation can err more for a metal's oxo ions than for other species. On seven such reactions it was within 0.04 eV of canonical CCSD(T) for four, and off by 1.0, 2.2 and 2.3 powers of ten for the rest, the last being for HMnO₄'s pKa with no outer waters, which it puts at −2.0 against the canonical −4.3 (about 50% off)."], "members": [{"member": "q = +2", "note": "[TiO(H₂O)₅]²⁺ + C₃H₄O₄ ⇌ [TiO(C₃H₄O₄)(H₂O)₄]²⁺ + H₂O.", "ωB97M-V": 1.0, "PBE0-D3(BJ)": 0.2, "r²SCAN-D4": 0.2}, {"member": "q = 0", "note": "[Ti(OH)₄(H₂O)₂] + C₃H₄O₄ ⇌ [TiO(C₃H₂O₄)(H₂O)₃] + 2 H₂O.", "ωB97M-V": 11.0, "PBE0-D3(BJ)": 11.6, "r²SCAN-D4": 9.4}, {"member": "q = −2", "note": "[TiO(OH)₄]²⁻ + C₃H₄O₄ ⇌ [TiO(C₃H₂O₄)(OH)₂]²⁻ + 2 H₂O.", "ωB97M-V": 14.8, "PBE0-D3(BJ)": 15.4, "r²SCAN-D4": 13.7, "CCSD(T)": 15.4}]}, {"quantity": "log₁₀ K of exchange, with no outer waters", "methods_and_checks": ["Single points in def2-TZVPD and SMD water, with any CCSD(T) in a local approximation (DLPNO) and near its basis limit, on B3LYP-D4's structures and vibrations of the lowest forms that a learned potential proposed, at 25 °C. Each species' form was chosen by ωB97M-V, allowing for outer waters, and so needn't be its lowest without them, or in another method. We found too few measured constants of this sort to check it. As a rough guide, this is the check of our binding constants. Against 553 binding constants that were measured, or follow from measured constants, ωB97M-V's values with no outer waters were 9.3 powers of ten off on average (185% of their mean size), with a mean error of +9.3.", "The local approximation can err more for a metal's oxo ions than for other species. On seven such reactions it was within 0.04 eV of canonical CCSD(T) for four, and off by 1.0, 2.2 and 2.3 powers of ten for the rest, the last being for HMnO₄'s pKa with no outer waters, which it puts at −2.0 against the canonical −4.3 (about 50% off)."], "members": [{"member": "q = +2", "note": "[TiO(H₂O)₅]²⁺ + C₃H₄O₄ ⇌ [TiO(C₃H₄O₄)(H₂O)₄]²⁺ + H₂O.", "ωB97M-V": -2.3, "PBE0-D3(BJ)": -1.7, "r²SCAN-D4": -1.8, "LC-ωPBE-D3(BJ)": -2.2}, {"member": "q = 0", "note": "[Ti(OH)₄(H₂O)₂] + C₃H₄O₄ ⇌ [TiO(C₃H₂O₄)(H₂O)₃] + 2 H₂O.", "ωB97M-V": 8.3, "PBE0-D3(BJ)": 8.6, "r²SCAN-D4": 7.0, "LC-ωPBE-D3(BJ)": 10.4}, {"member": "q = −2", "note": "[TiO(OH)₄]²⁻ + C₃H₄O₄ ⇌ [TiO(C₃H₂O₄)(OH)₂]²⁻ + 2 H₂O.", "ωB97M-V": 20.5, "PBE0-D3(BJ)": 21.7, "r²SCAN-D4": 21.1, "LC-ωPBE-D3(BJ)": 21.9, "CCSD(T)": 21.1}]}, {"quantity": "the product's shortest bond from the centre to that ligand, in Å", "methods_and_checks": ["B3LYP-D4 in C-PCM water, with no outer waters. Each species' form was chosen by ωB97M-V, allowing for outer waters, and so needn't be its lowest without them, or in another method."], "members": [{"member": "q = +2", "note": "In [TiO(C₃H₄O₄)(H₂O)₄]²⁺.", "B3LYP-D4": 2.364}, {"member": "q = 0", "note": "In [TiO(C₃H₂O₄)(H₂O)₃].", "B3LYP-D4": 1.962}, {"member": "q = −2", "note": "In [TiO(C₃H₂O₄)(OH)₂]²⁻.", "B3LYP-D4": 2.058}]}]}